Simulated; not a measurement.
{"material": "amorphous SiO₂/largely crystalline HfO₂ with an oxide layer of 50% Ga and 50% V", "family": "dipole layers between amorphous silica and largely crystalline hafnia", "design": {"dopant": "V", "codopant": "Ga", "share": 50}, "added_cations_1e14_per_cm2": {"Ga": 3.63, "V": 3.63}, "method": "Learned potentials made this structure. NEP89 quenched the two films, and PET-MAD relaxed them, and then, with every mass set to 25 u, melted the middle of the stack at 5000 K, held it at 3200 K for 4.5 ps, cooled it to 1400 K in 9 ps and then to 100 K, and relaxed it. r²SCAN at 500 eV (PAW, Γ point, dipole correction) then relaxed it for up to 12 steps, towards 0.12 eV/Å. Atoms tagged 0 stayed where the potentials put them, and those tagged 2 moved as one body. The undoped stacks' and crystalline oxides' values were calculated beforehand in the DFT code, with the same PAW files. A threshold shift is the vacuum step of a blank, which is the same stack with a layer of HfO₂, less this stack's.", "check_against_measurements": "This method missed its check: for six elements, differences between mean shifts were 0.32 V off, where 0.25 was allowed and predicting no change gives 0.44. That supports a large change's direction, and not its size. The other quantities are unchecked. No measured shift was compared for Ga. No measured shift was compared for V.", "limits": "There is no silicon channel, gate metal or fixed charge, and the layer was put at the interface by hand. The potentials have no explicit long-range electrostatics. PET-MAD's energies favour large dipoles more than r²SCAN's do, so it probably exaggerates differences between layers. The slab's free faces can set its gap. The melt's height is fixed by an assumed volume for each oxide, which the added thickness mostly repeats.", "note": "This is one small glass. Its step scatters from glass to glass by 0.6 to 1.2 V, depending on the layer, so only the mean of many is a prediction. A state's shares are as the DFT code divides it among the atoms, and another division would give other shares.", "zero_of_the_shifts": "The blank only adds HfO₂ to HfO₂, which should shift nothing, yet its vacuum step lies 0.26 ± 0.05 V from that of the stack with no layer, for an unknown cause. So the zero of these shifts is unsure by about that much, and those from the blank were mostly more negative than the measured ones. This layer's mean shift is negative from the blank and positive from the stack with no layer, so the calculation doesn't show which way it moves a threshold.", "threshold_shift_of_all_cells_V": {"mean": -0.063, "standard_error": 0.073, "cells": 124, "mean_from_the_stack_with_no_layer": 0.216}, "r2SCAN": {"vacuum_step_hafnia_less_silica_eV": -1.646, "slab_gap_eV": 2.842, "highest_filled_state_shares": {"O": 0.95, "Si": 0.01, "Hf": 0.03, "V": 0.01, "Ga": 0.01}, "lowest_empty_state_shares": {"O": 0.27, "Si": 0.01, "Hf": 0.01, "V": 0.69, "Ga": 0.01}, "threshold_shift_V": 0.281, "largest_force_left_eV_per_angstrom": 0.363, "dopants": {"Ga": {"effective_coordination_number": 4.03, "oxygen_bond_angstrom": 1.865, "share_of_its_oxygens_on_Si": 0.53, "share_of_its_oxygens_on_Hf": 0.2}, "V": {"effective_coordination_number": 3.79, "oxygen_bond_angstrom": 1.719, "share_of_its_oxygens_on_Si": 0.38, "share_of_its_oxygens_on_Hf": 0.25}}, "Si_O_Si_bridges": 41, "oxygens_on_one_Si": 15, "O_O_bonds": 0}, "structure_from_the_learned_potentials": {"cell_angstrom": [10.5, 10.5, 29.0], "elements": "O O O O O Si Si O Si Si Si Si O O O O O O Si O O O Si O Si Si O Si Si O O O O O O Si O O O O Si O O O O Si Si Si O O O Si Si Si O O O O O O O Si O O O Si O O Si Si O O Hf O O O Hf Hf O O O O Hf O O Hf O O Hf O Hf O O O Hf O O O O O Hf Hf O O O O O O O Hf O O O O O O O Hf Hf Hf Hf O O O O O Hf O O Hf Hf O O Hf Hf O O Hf Hf O Hf Hf O O V V O O O Ga O O V O Ga O Ga O O O O O O Ga O O O V", "tags": "000111011101001011000011101100111010001100010100101011000010011110001111122112112121112111222211122221122222211211121122211122222212112112111221111111111111111111111111", "positions_angstrom": [[0.65, 7.372, 8.499], [7.923, 1.244, 8.728], [8.606, 9.774, 5.715], [0.841, 1.878, 13.913], [2.938, 9.637, 10.19], [8.201, 6.334, 9.736], [7.054, 9.508, 6.158], [7.049, 5.964, 10.936], [8.168, 2.787, 9.082], [3.683, 4.103, 12.09], [3.577, 5.791, 7.09], [3.565, 8.783, 11.422], [9.646, 9.429, 8.023], [1.666, 3.479, 5.163], [9.016, 7.674, 9.993], [0.365, 2.667, 7.261], [1.073, 4.32, 9.594], [2.846, 2.794, 12.582], [6.63, 6.561, 6.893], [2.725, 1.775, 6.784], [2.504, 6.864, 6.491], [7.392, 6.573, 8.338], [8.132, 0.605, 15.669], [1.333, 1.048, 11.357], [6.802, 4.316, 11.471], [6.426, 0.661, 8.465], [5.681, 0.534, 9.883], [10.29, 3.935, 10.45], [10.016, 9.482, 6.454], [9.395, 3.806, 5.39], [9.582, 2.649, 9.822], [9.217, 5.123, 10.087], [6.83, 8.815, 10.898], [0.58, 0.2, 6.271], [7.481, 9.838, 14.968], [1.262, 1.297, 7.274], [8.175, 3.65, 7.703], [7.003, 2.709, 5.464], [7.066, 3.431, 10.136], [2.578, 5.408, 11.52], [0.353, 3.848, 6.114], [1.536, 0.612, 8.703], [5.041, 6.431, 7.182], [0.731, 4.527, 14.679], [3.737, 4.37, 6.344], [6.884, 7.023, 14.89], [5.783, 1.675, 5.773], [3.136, 2.977, 5.779], [7.76, 4.041, 12.736], [4.432, 2.27, 5.046], [2.498, 3.046, 16.09], [7.929, 3.869, 6.117], [2.574, 4.745, 9.902], [1.554, 10.47, 10.177], [6.676, 9.743, 7.73], [6.801, 7.912, 5.988], [5.627, 1.62, 7.408], [6.175, 0.134, 5.331], [6.672, 7.752, 16.295], [0.434, 5.36, 6.731], [0.163, 8.031, 6.038], [10.172, 8.473, 9.213], [0.36, 9.385, 10.326], [5.299, 4.421, 11.995], [2.36, 8.347, 12.371], [0.928, 6.899, 6.944], [2.892, 5.455, 8.521], [7.207, 5.324, 6.006], [6.062, 10.218, 11.236], [1.326, 2.27, 12.414], [3.631, 3.666, 10.395], [6.574, 7.838, 13.446], [0.054, 9.293, 17.334], [1.44, 0.18, 21.941], [10.184, 8.285, 23.951], [6.802, 6.773, 20.304], [8.469, 5.458, 19.769], [3.187, 1.596, 22.425], [3.056, 6.605, 20.292], [3.382, 6.027, 16.02], [6.689, 0.226, 23.896], [4.879, 3.861, 16.711], [10.185, 6.845, 22.428], [4.934, 1.755, 18.26], [8.343, 1.974, 18.601], [6.661, 2.903, 17.559], [4.936, 7.959, 22.138], [10.256, 2.909, 16.497], [1.631, 0.054, 19.853], [6.997, 1.182, 16.654], [4.937, 9.432, 23.526], [8.448, 5.431, 21.942], [3.187, 0.227, 23.897], [8.434, 7.957, 22.14], [3.354, 2.95, 17.914], [3.16, 1.427, 20.293], [10.215, 1.059, 20.215], [6.683, 8.285, 23.954], [4.936, 2.71, 22.134], [6.688, 5.475, 23.897], [4.937, 4.182, 23.525], [1.282, 5.187, 19.72], [9.557, 0.218, 16.351], [10.19, 5.476, 23.901], [3.187, 5.477, 23.899], [3.188, 8.287, 23.952], [8.448, 0.179, 21.942], [1.439, 5.429, 21.942], [10.189, 0.225, 23.899], [7.013, 7.938, 18.238], [1.573, 3.28, 18.855], [8.437, 2.708, 22.139], [3.716, 4.374, 19.194], [10.243, 6.429, 20.343], [3.633, 4.757, 13.738], [1.436, 7.958, 22.141], [8.412, 6.497, 14.607], [2.927, 7.842, 18.593], [3.185, 6.847, 22.426], [6.684, 6.846, 22.428], [1.437, 9.432, 23.527], [1.602, 6.189, 18.02], [9.908, 4.095, 19.422], [2.137, 8.551, 16.879], [4.942, 0.183, 21.941], [10.189, 3.035, 23.949], [8.437, 9.431, 23.527], [6.685, 3.036, 23.95], [1.44, 2.708, 22.137], [1.439, 4.181, 23.526], [8.222, 0.308, 19.756], [3.189, 3.036, 23.951], [8.808, 9.271, 18.512], [5.082, 5.635, 19.789], [6.686, 1.598, 22.426], [1.324, 7.013, 14.414], [3.498, 9.552, 19.451], [8.44, 4.181, 23.526], [4.959, 0.441, 19.81], [6.642, 1.438, 20.402], [10.326, 2.346, 18.374], [10.188, 1.594, 22.425], [4.938, 5.432, 21.94], [4.944, 7.165, 18.454], [4.367, 4.934, 15.293], [0.949, 3.06, 15.263], [4.685, 9.818, 12.038], [10.357, 6.508, 12.619], [6.655, 4.373, 19.147], [1.73, 6.685, 12.645], [1.109, 0.695, 18.027], [9.42, 8.767, 13.45], [9.912, 7.298, 14.102], [4.369, 7.409, 11.044], [1.547, 6.891, 16.21], [8.356, 6.541, 18.186], [6.033, 7.401, 11.688], [1.04, 8.783, 19.201], [7.103, 0.42, 12.246], [10.258, 7.763, 16.064], [0.325, 3.484, 11.905], [7.541, 3.847, 16.007], [6.455, 9.631, 19.338], [7.702, 9.517, 13.239], [5.85, 5.745, 14.836], [8.385, 1.783, 14.511], [5.866, 2.815, 14.268], [7.402, 3.22, 14.366]]}, "structure_after_r2SCAN": {"cell_angstrom": [10.5, 10.5, 29.0], "elements": "O O O O O Si Si O Si Si Si Si O O O O O O Si O O O Si O Si Si O Si Si O O O O O O Si O O O O Si O O O O Si Si Si O O O Si Si Si O O O O O O O Si O O O Si O O Si Si O O Hf O O O Hf Hf O O O O Hf O O Hf O O Hf O Hf O O O Hf O O O O O Hf Hf O O O O O O O Hf O O O O O O O Hf Hf Hf Hf O O O O O Hf O O Hf Hf O O Hf Hf O O Hf Hf O Hf Hf O O V V O O O Ga O O V O Ga O Ga O O O O O O Ga O O O V", "tags": "000111011101001011000011101100111010001100010100101011000010011110001111122112112121112111222211122221122222211211121122211122222212112112111221111111111111111111111111", "positions_angstrom": [[0.65, 7.372, 8.499], [7.923, 1.244, 8.728], [8.606, 9.774, 5.715], [0.917, 1.943, 13.904], [2.93, 9.543, 10.154], [8.258, 6.333, 9.696], [7.054, 9.508, 6.158], [7.106, 6.058, 10.897], [8.157, 2.79, 9.072], [3.725, 4.135, 12.009], [3.577, 5.791, 7.09], [3.626, 8.712, 11.368], [9.646, 9.429, 8.023], [1.666, 3.479, 5.163], [9.017, 7.694, 9.978], [0.365, 2.667, 7.261], [1.101, 4.195, 9.481], [2.938, 2.821, 12.576], [6.63, 6.561, 6.893], [2.725, 1.775, 6.784], [2.504, 6.864, 6.491], [7.392, 6.573, 8.338], [8.335, 1.078, 15.639], [1.46, 1.004, 11.376], [6.825, 4.429, 11.407], [6.426, 0.661, 8.465], [5.658, 0.615, 9.88], [10.326, 3.895, 10.382], [10.016, 9.482, 6.454], [9.395, 3.806, 5.39], [9.56, 2.624, 9.815], [9.286, 5.13, 10.04], [6.982, 9.098, 10.966], [0.58, 0.2, 6.271], [8.147, 10.127, 14.994], [1.262, 1.297, 7.274], [8.175, 3.65, 7.703], [7.003, 2.709, 5.464], [7.086, 3.495, 10.109], [2.581, 5.368, 11.392], [0.353, 3.848, 6.114], [1.536, 0.612, 8.703], [5.041, 6.431, 7.182], [1.074, 4.626, 13.983], [3.737, 4.37, 6.344], [6.88, 7.272, 14.781], [5.783, 1.675, 5.773], [3.136, 2.977, 5.779], [7.816, 4.262, 12.663], [4.432, 2.27, 5.046], [2.526, 3.439, 15.875], [7.929, 3.869, 6.117], [2.582, 4.654, 9.839], [1.594, 10.445, 10.167], [6.676, 9.743, 7.73], [6.801, 7.912, 5.988], [5.627, 1.62, 7.408], [6.175, 0.134, 5.331], [6.607, 8.137, 16.087], [0.434, 5.36, 6.731], [0.163, 8.031, 6.038], [10.185, 8.487, 9.214], [0.368, 9.4, 10.327], [5.326, 4.461, 11.904], [2.518, 8.13, 12.349], [0.928, 6.899, 6.944], [2.892, 5.455, 8.521], [7.207, 5.324, 6.006], [6.019, 10.387, 11.287], [1.425, 2.267, 12.383], [3.66, 3.6, 10.335], [6.612, 8.155, 13.398], [0.026, 9.719, 17.066], [1.388, 0.63, 21.656], [10.133, 8.735, 23.666], [6.729, 7.2, 20.009], [8.377, 5.855, 19.482], [3.136, 2.046, 22.139], [3.003, 6.984, 20.003], [3.379, 6.386, 15.837], [6.637, 0.677, 23.611], [4.836, 4.154, 16.473], [10.134, 7.295, 22.142], [4.866, 2.011, 17.961], [8.329, 2.495, 18.391], [6.547, 3.228, 17.408], [4.884, 8.41, 21.852], [10.349, 3.718, 16.199], [1.617, 0.573, 19.579], [7.054, 1.478, 16.522], [4.885, 9.883, 23.241], [8.396, 5.881, 21.656], [3.135, 0.677, 23.612], [8.382, 8.407, 21.854], [3.156, 3.122, 17.788], [3.163, 1.917, 20.007], [10.193, 1.457, 19.844], [6.631, 8.736, 23.669], [4.884, 3.161, 21.849], [6.636, 5.926, 23.611], [4.885, 4.632, 23.24], [1.154, 5.69, 19.476], [9.756, 1.07, 16.539], [10.138, 5.926, 23.616], [3.135, 5.928, 23.614], [3.136, 8.737, 23.667], [8.396, 0.63, 21.656], [1.387, 5.88, 21.657], [10.137, 0.675, 23.614], [6.996, 8.352, 18.018], [1.484, 3.833, 18.692], [8.385, 3.158, 21.854], [3.815, 4.625, 18.882], [10.143, 6.911, 20.071], [3.651, 4.975, 13.577], [1.384, 8.408, 21.856], [8.418, 6.741, 14.529], [2.945, 8.293, 18.362], [3.133, 7.297, 22.141], [6.632, 7.297, 22.142], [1.385, 9.882, 23.242], [1.558, 6.709, 17.807], [9.82, 4.56, 19.087], [2.195, 9.02, 16.625], [4.89, 0.634, 21.656], [10.137, 3.486, 23.663], [8.385, 9.881, 23.241], [6.633, 3.487, 23.665], [1.388, 3.158, 21.852], [1.387, 4.632, 23.241], [8.198, 0.776, 19.437], [3.137, 3.486, 23.666], [8.738, 9.702, 18.17], [4.998, 6.006, 19.496], [6.634, 2.048, 22.14], [1.204, 7.088, 14.336], [3.428, 9.938, 19.357], [8.388, 4.632, 23.241], [4.943, 0.799, 19.556], [6.591, 1.879, 20.102], [10.307, 2.843, 17.984], [10.136, 2.045, 22.14], [4.886, 5.882, 21.655], [4.873, 7.586, 18.196], [4.339, 5.234, 15.162], [1.038, 3.388, 14.989], [4.65, 9.842, 11.996], [10.362, 6.582, 12.502], [6.619, 4.775, 18.898], [1.771, 6.506, 12.678], [1.547, 1.504, 17.805], [9.416, 8.891, 13.086], [9.885, 7.494, 13.882], [4.58, 7.473, 10.904], [1.583, 7.364, 16.039], [8.329, 6.96, 17.913], [6.21, 7.606, 11.62], [0.955, 9.352, 18.843], [6.92, 0.666, 12.382], [10.254, 8.27, 15.81], [0.396, 3.422, 11.808], [7.506, 4.184, 15.929], [6.447, 10.03, 19.133], [7.755, 9.799, 13.249], [5.87, 5.993, 14.686], [8.534, 2.18, 14.433], [5.948, 2.986, 14.174], [7.43, 3.536, 14.3]]}, "run_times": ["melt and quench of 2 cells with the learned potential PET-MAD, 64 runs (168 atoms): 2,579 to 6,578 s each on 4 vCPUs (AMD EPYC, Intel Xeon).", "r²SCAN relaxation, 128 runs (168 atoms): 126 to 1,663 s each on 16 vCPUs (AMD EPYC, Intel Xeon).", "HSE06 single point, 4 runs (168 atoms): 616 to 1,709 s each on 16 vCPUs (AMD EPYC, Intel Xeon)."]}